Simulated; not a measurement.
{"formula": "Li4Zn2F9", "space_group": "P-3c1", "property": "orbital make-up of the electronic states", "method": {"name": "r²SCAN, with Löwdin's projections of the states", "program": "our DFT code", "known_error": "In our tests on 61 crystals, our DFT code and VASP agreed within 0.05 eV on a centre and 1 point on a share nine times in ten, but another choice of orbitals often changes a share by 10 to 60% of itself, and typically moves a centre by 0.1 eV, or by 0.3 for an early metal's d and 0.7 for a metal's p."}, "notes": ["Our DFT code projects the states on free atoms' orbitals, made orthogonal by Löwdin's method, and our own script averages over energy, so counts and shares are approximate.", "A shell's centre is the mean energy of the middle 80% of its filled states, over all its element's atoms, and its marks are the means around their 10% and 90% points. Its count includes its share of the bonds, so a formally empty shell has one too.", "What a shell has below the lowest energy that is counted, as in the 2s bands of N, O and F, is left out, so its count can be short.", "In our tests against measurement (in arXiv:1505.05245 and arXiv:2007.11150), r²SCAN put the d states of Zn and Cd 1.6 to 3.2 eV too high.", "Energies are from the Fermi level, and states are counted down to −12 eV, or −17 for Zn 3d. A shell may have gaps between its marks, so its centre is a mean and needn't be a level. Weight in a distant band can pull a mark far out, and the centre too.", "Densities of states are of both spins, and are converged to about 5%, except beside narrow peaks and in dips. Those at the Fermi level are averaged over about 0.1 eV, so beside a steep edge they take in its tail.", "The rest of the states lies in shells that aren't named, such as most elements' outer s, or in no orbital, as between the atoms. Most metals' empty p shells aren't projected on, so their neighbours' counts and shares take in part of that weight.", "The remaining notes are on the crystal's structure and ground state.", "Without a U, r²SCAN can turn an insulating oxide or halide with moments into a metal.", "r²SCAN can give a metal moments that are too large, or that the real one lacks, and can choose the wrong order."], "structure": {"cell": {"a": 4.999, "c": 13.636}, "sites": [["Li", "4d", "1/3", "2/3", 0.0159], ["Li", "4d", "1/3", "2/3", 0.3166], ["Zn", "4c", 0, 0, 0.1447], ["F", "6f", 0.2988, 0, 0.25], ["F", "12g", 0.0236, 0.3567, 0.9162]], "relaxed_in": "r²SCAN", "starting_structure": "a calculated one from the Alexandria database"}, "values": {"filled_shells": {"Zn 3d": {"electrons_per_atom": 9.8, "centre_eV": -3.65, "lower_mark_eV": -4.7, "upper_mark_eV": -0.9}, "F 2p": {"electrons_per_atom": 5.7, "centre_eV": -1.96, "lower_mark_eV": -4.2, "upper_mark_eV": -0.6}}, "states_at_the_fermi_level_per_eV_per_atom": 0.57, "mean_states_per_eV_per_atom_in_ranges_from_the_fermi_level": {"−1.5 to 0 eV": 1.11, "−0.3 to 0 eV": 0.72, "0 to 0.3 eV": 0.21, "0 to 1.5 eV": 0.041}, "shares_at_the_fermi_level_percent": {"F 2p": 72, "Zn 3d": 27, "the rest": 1}, "states_at_the_fermi_level_per_eV_per_atom_of_its_element": {"Zn 3d": 1.15, "F 2p": 0.68}}, "ground_state": {"method": "r²SCAN", "program": "our DFT code", "energy_above_hull_meV_per_atom": 29, "magnetic_order": "ferromagnetic", "kind_of_order_is_decided_in_this_method": false}, "notes_on_the_results": {"notes": ["Within 1.5 eV of the Fermi level the density of states, per eV and atom and averaged over about 0.1 eV, is highest (1.78) at −1.45 eV. It stays above half of that from −1.83 to −0.73 eV, which reaches beyond those 1.5 eV. Within 1.5 eV of the Fermi level it is lowest (0.000) at the upper end of that range.", "The remaining notes are on the crystal's structure and ground state.", "The ground state's Fermi level lies about 0.2 eV below a gap of about 6.8 eV, with 2 holes between them for every 30 atoms."]}, "run_times": {"this_property": ["Our DFT code, r²SCAN single point with density of states (30 atoms, 192 k-points, 1,125-point k-mesh for the density of states, spin-polarised): 31 s on 16 vCPUs (AMD EPYC)."]}}